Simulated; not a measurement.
{"material": "amorphous SiO₂/largely crystalline HfO₂ with an oxide layer of 75% Mg and 25% Ga", "family": "dipole layers between amorphous silica and largely crystalline hafnia", "design": {"dopant": "Ga", "codopant": "Mg", "share": 75}, "added_cations_1e14_per_cm2": {"Ga": 1.81, "Mg": 5.44}, "method": "Learned potentials made this structure. NEP89 quenched the two films, and PET-MAD relaxed them, and then, with every mass set to 25 u, melted the middle of the stack at 5000 K, held it at 3200 K for 4.5 ps, cooled it to 1400 K in 9 ps and then to 100 K, and relaxed it. r²SCAN at 500 eV (PAW, Γ point, dipole correction) then relaxed it for up to 12 steps, towards 0.12 eV/Å. Atoms tagged 0 stayed where the potentials put them, and those tagged 2 moved as one body. The undoped stacks' and crystalline oxides' values were calculated beforehand in the DFT code, with the same PAW files. A threshold shift is the vacuum step of a blank, which is the same stack with a layer of HfO₂, less this stack's.", "check_against_measurements": "This method missed its check: for six elements, differences between mean shifts were 0.32 V off, where 0.25 was allowed and predicting no change gives 0.44. That supports a large change's direction, and not its size. The other quantities are unchecked. No measured shift was compared for Ga.", "limits": "There is no silicon channel, gate metal or fixed charge, and the layer was put at the interface by hand. The potentials have no explicit long-range electrostatics. PET-MAD's energies favour large dipoles more than r²SCAN's do, so it probably exaggerates differences between layers. The slab's free faces can set its gap. The melt's height is fixed by an assumed volume for each oxide, which the added thickness mostly repeats.", "note": "This is one small glass. Its step scatters from glass to glass by 0.6 to 1.2 V, depending on the layer, so only the mean of many is a prediction. A state's shares are as the DFT code divides it among the atoms, and another division would give other shares.", "zero_of_the_shifts": "The blank only adds HfO₂ to HfO₂, which should shift nothing, yet its vacuum step lies 0.26 ± 0.05 V from that of the stack with no layer, for an unknown cause. So the zero of these shifts is unsure by about that much, and those from the blank were mostly more negative than the measured ones. This layer's mean shift is negative from the blank and positive from the stack with no layer, so the calculation doesn't show which way it moves a threshold.", "threshold_shift_of_all_cells_V": {"mean": -0.257, "standard_error": 0.077, "cells": 128, "mean_from_the_stack_with_no_layer": 0.007}, "r2SCAN": {"vacuum_step_hafnia_less_silica_eV": -1.58, "slab_gap_eV": 3.51, "highest_filled_state_shares": {"Si": 0.02, "O": 0.95, "Hf": 0.0, "Mg": 0.02, "Ga": 0.0}, "lowest_empty_state_shares": {"Si": 0.06, "O": 0.6, "Hf": 0.11, "Mg": 0.09, "Ga": 0.14}, "threshold_shift_V": -0.114, "largest_force_left_eV_per_angstrom": 0.118, "dopants": {"Ga": {"effective_coordination_number": 3.96, "oxygen_bond_angstrom": 1.839, "share_of_its_oxygens_on_Si": 0.38, "share_of_its_oxygens_on_Hf": 0.62}, "Mg": {"effective_coordination_number": 4.04, "oxygen_bond_angstrom": 2.004, "share_of_its_oxygens_on_Si": 0.6, "share_of_its_oxygens_on_Hf": 0.5}}, "Si_O_Si_bridges": 41, "oxygens_on_one_Si": 14, "O_O_bonds": 0}, "structure_from_the_learned_potentials": {"cell_angstrom": [10.5, 10.5, 28.0], "elements": "Si O O O O O Si O O O O O Si Si O Si O O O Si O O O Si O Si Si Si O O Si Si O Si Si Si O O O Si Si O Si O O Si O O O O O Si O Si O O O O Si O Si O Si O O O O O O O O O O O O O O O Hf Hf O O O O O Hf Hf Hf Hf O O O O O O O Hf O Hf Hf O Hf O Hf Hf O O O O O Hf O O O O O O Hf O O O Hf O O Hf Hf O Hf O O Hf O Hf Hf O Hf O O O O O O Hf Hf O O O Mg Mg Mg Mg O Mg O O Ga Mg O O O Ga", "tags": "11011111001111111000010010000111011000100000100000101010101000101110011111122212122121211121221121222221222111211212211212111112221221221112221111111111111111111", "positions_angstrom": [[0.204, 1.428, 11.558], [5.426, 7.533, 11.928], [5.498, 1.942, 7.648], [2.939, 6.996, 10.284], [0.316, 2.842, 12.386], [0.9, 8.008, 11.605], [1.805, 8.132, 10.26], [4.076, 0.214, 14.4], [8.62, 5.064, 6.548], [3.021, 6.167, 7.854], [3.965, 4.777, 10.244], [5.683, 3.992, 12.96], [6.443, 8.258, 10.851], [5.909, 0.602, 11.755], [7.35, 4.7, 11.08], [2.949, 0.132, 15.547], [7.816, 7.41, 11.041], [2.45, 4.68, 5.645], [6.457, 4.384, 7.877], [3.416, 8.642, 6.109], [3.221, 0.674, 7.288], [8.397, 5.849, 9.03], [1.993, 8.897, 6.905], [6.089, 3.212, 6.825], [0.113, 6.958, 13.839], [8.752, 9.887, 7.17], [2.376, 6.126, 6.339], [6.188, 8.374, 7.66], [5.011, 3.895, 5.822], [3.612, 1.504, 9.712], [2.844, 5.489, 9.356], [3.061, 0.448, 10.791], [9.232, 0.253, 5.87], [8.318, 5.926, 10.635], [0.504, 6.603, 12.31], [0.744, 7.982, 7.431], [3.233, 3.182, 7.64], [9.786, 8.64, 7.342], [0.852, 7.825, 9.024], [7.53, 5.58, 7.664], [8.826, 3.444, 6.449], [0.48, 1.343, 7.488], [0.002, 1.269, 5.928], [3.533, 9.895, 5.078], [1.403, 4.816, 9.393], [3.462, 3.5, 6.041], [7.404, 2.807, 5.978], [4.726, 8.61, 7.042], [8.807, 0.345, 8.489], [3.287, 2.171, 5.134], [1.663, 5.499, 12.241], [3.953, 1.818, 8.189], [9.78, 0.344, 12.187], [2.821, 0.724, 5.681], [3.96, 6.305, 13.921], [9.991, 2.781, 5.521], [4.345, 0.219, 11.733], [9.069, 2.975, 7.991], [6.84, 3.442, 11.974], [6.768, 6.92, 7.242], [9.789, 1.638, 8.548], [0.836, 6.633, 6.501], [5.647, 10.381, 14.65], [7.237, 9.408, 6.996], [2.467, 9.608, 10.166], [10.418, 1.903, 10.021], [1.88, 1.107, 11.726], [3.229, 7.18, 5.428], [1.272, 0.677, 5.167], [9.775, 5.778, 11.43], [6.734, 9.844, 11.171], [6.011, 8.326, 9.287], [0.98, 7.611, 17.818], [6.092, 5.606, 18.027], [9.034, 1.916, 19.325], [10.035, 5.382, 22.872], [1.978, 5.387, 22.912], [7.546, 3.639, 21.104], [2.004, 3.342, 16.127], [0.83, 0.132, 22.492], [1.942, 1.368, 15.259], [10.072, 3.631, 20.915], [1.979, 8.881, 22.912], [5.92, 8.815, 14.605], [4.78, 5.393, 22.853], [9.694, 0.084, 18.755], [3.41, 8.886, 21.377], [9.928, 3.721, 18.795], [4.912, 4.373, 14.739], [3.524, 8.992, 19.292], [4.781, 1.893, 22.855], [3.639, 0.162, 17.064], [10.072, 7.133, 20.916], [4.821, 7.138, 20.895], [0.653, 5.345, 18.892], [8.561, 0.258, 17.219], [8.663, 5.389, 21.4], [6.361, 3.544, 15.858], [8.663, 1.889, 21.399], [0.83, 7.134, 22.494], [7.548, 7.141, 21.104], [6.071, 0.141, 22.487], [4.78, 8.891, 22.851], [2.27, 9.067, 17.747], [0.832, 3.633, 22.494], [2.292, 0.133, 21.094], [4.82, 3.636, 20.899], [3.65, 7.306, 17.258], [3.826, 3.842, 16.912], [3.721, 5.382, 19.258], [6.073, 3.64, 22.487], [8.551, 3.64, 17.25], [6.103, 1.962, 18.319], [7.22, 5.391, 22.916], [3.216, 3.468, 14.314], [2.295, 3.636, 21.097], [10.035, 8.89, 22.871], [10.383, 5.78, 15.377], [5.933, 8.99, 18.513], [1.982, 1.883, 22.911], [9.013, 8.762, 19.272], [6.073, 7.141, 22.484], [3.72, 1.947, 19.255], [8.667, 5.363, 19.318], [5.034, 7.221, 18.719], [7.427, 5.213, 16.515], [6.161, 0.61, 15.945], [3.412, 1.886, 21.38], [7.223, 1.892, 22.922], [7.544, 0.143, 21.105], [4.746, 3.579, 18.694], [7.22, 8.892, 22.917], [3.411, 5.388, 21.379], [4.984, 0.254, 18.682], [2.292, 7.136, 21.092], [8.662, 8.892, 21.398], [8.736, 1.794, 14.995], [0.445, 3.816, 14.826], [0.884, 2.977, 17.663], [4.819, 0.139, 20.898], [10.04, 1.883, 22.868], [10.071, 0.13, 20.912], [9.841, 6.925, 18.784], [7.584, 1.845, 16.693], [2.32, 9.114, 15.601], [1.802, 5.547, 16.085], [1.01, 10.473, 18.139], [2.262, 5.934, 18.02], [3.678, 5.886, 11.858], [1.958, 2.348, 13.434], [8.382, 0.888, 13.338], [8.663, 4.941, 14.732], [0.666, 4.263, 11.001], [6.212, 6.055, 15.07], [6.266, 2.077, 11.189], [5.571, 7.264, 13.8], [2.915, 7.136, 15.397], [9.124, 6.452, 16.832], [6.41, 0.593, 13.337], [8.157, 2.826, 12.688], [9.273, 3.308, 14.13]]}, "structure_after_r2SCAN": {"cell_angstrom": [10.5, 10.5, 28.0], "elements": "Si O O O O O Si O O O O O Si Si O Si O O O Si O O O Si O Si Si Si O O Si Si O Si Si Si O O O Si Si O Si O O Si O O O O O Si O Si O O O O Si O Si O Si O O O O O O O O O O O O O O O Hf Hf O O O O O Hf Hf Hf Hf O O O O O O O Hf O Hf Hf O Hf O Hf Hf O O O O O Hf O O O O O O Hf O O O Hf O O Hf Hf O Hf O O Hf O Hf Hf O Hf O O O O O O Hf Hf O O O Mg Mg Mg Mg O Mg O O Ga Mg O O O Ga", "tags": "11011111001111111000010010000111011000100000100000101010101000101110011111122212122121211121221121222221222111211212211212111112221221221112221111111111111111111", "positions_angstrom": [[0.3, 1.527, 11.581], [5.576, 7.942, 11.988], [5.498, 1.942, 7.648], [2.954, 7.03, 10.299], [0.658, 2.952, 12.271], [0.915, 8.25, 11.522], [1.87, 8.209, 10.209], [3.924, 0.835, 14.301], [8.62, 5.064, 6.548], [3.021, 6.167, 7.854], [3.851, 4.777, 10.349], [5.687, 4.208, 13.101], [6.533, 8.539, 10.816], [5.977, 0.808, 11.73], [7.224, 5.007, 11.143], [2.786, 0.586, 15.454], [7.894, 7.665, 10.917], [2.45, 4.68, 5.645], [6.457, 4.384, 7.877], [3.416, 8.642, 6.109], [3.221, 0.674, 7.288], [8.382, 5.881, 9.024], [1.993, 8.897, 6.905], [6.089, 3.212, 6.825], [-0.193, 7.396, 13.689], [8.752, 9.887, 7.17], [2.376, 6.126, 6.339], [6.188, 8.374, 7.66], [5.011, 3.895, 5.822], [3.642, 1.558, 9.719], [2.81, 5.529, 9.38], [3.14, 0.447, 10.762], [9.232, 0.253, 5.87], [8.273, 6.126, 10.607], [0.371, 6.909, 12.258], [0.744, 7.982, 7.431], [3.233, 3.182, 7.64], [9.786, 8.64, 7.342], [0.886, 7.851, 9.016], [7.53, 5.58, 7.664], [8.826, 3.444, 6.449], [0.48, 1.343, 7.488], [0.002, 1.269, 5.928], [3.533, 9.895, 5.078], [1.344, 4.923, 9.435], [3.462, 3.5, 6.041], [7.404, 2.807, 5.978], [4.726, 8.61, 7.042], [8.807, 0.345, 8.489], [3.287, 2.171, 5.134], [1.52, 5.803, 12.34], [3.953, 1.818, 8.189], [9.81, 0.603, 12.367], [2.821, 0.724, 5.681], [3.869, 6.631, 13.835], [9.991, 2.781, 5.521], [4.434, 0.326, 11.722], [9.069, 2.975, 7.991], [6.799, 3.716, 12.035], [6.768, 6.92, 7.242], [9.789, 1.638, 8.548], [0.836, 6.633, 6.501], [5.463, 10.801, 14.626], [7.237, 9.408, 6.996], [2.662, 9.609, 10.046], [10.409, 1.834, 10.026], [1.927, 0.973, 11.709], [3.229, 7.18, 5.428], [1.272, 0.677, 5.167], [9.723, 5.99, 11.392], [6.846, 10.144, 11.032], [6.005, 8.449, 9.282], [0.747, 8.034, 17.658], [5.833, 6.049, 18.07], [8.812, 2.359, 19.175], [9.777, 5.826, 22.771], [1.72, 5.832, 22.81], [7.288, 4.084, 21.002], [1.737, 3.824, 15.844], [0.572, 0.576, 22.391], [1.763, 1.798, 15.144], [9.815, 4.076, 20.813], [1.721, 9.325, 22.81], [5.392, 9.212, 14.702], [4.522, 5.838, 22.752], [9.5, 0.503, 18.663], [3.153, 9.331, 21.276], [9.79, 4.165, 18.692], [4.764, 4.763, 14.795], [3.244, 9.427, 19.185], [4.523, 2.337, 22.754], [3.447, 0.582, 16.963], [9.814, 7.578, 20.814], [4.563, 7.583, 20.793], [0.454, 5.822, 18.836], [8.308, 0.604, 17.176], [8.405, 5.834, 21.298], [6.149, 3.99, 16.028], [8.405, 2.334, 21.298], [0.573, 7.578, 22.392], [7.29, 7.586, 21.002], [5.813, 0.586, 22.385], [4.522, 9.335, 22.75], [2.043, 9.476, 17.593], [0.574, 4.077, 22.392], [2.034, 0.578, 20.992], [4.562, 4.081, 20.797], [3.419, 7.731, 17.148], [3.563, 4.334, 16.753], [3.441, 5.806, 19.156], [5.815, 4.085, 22.385], [8.427, 4.09, 17.168], [5.85, 2.382, 18.334], [6.962, 5.836, 22.815], [3.085, 3.891, 14.149], [2.037, 4.081, 20.995], [9.778, 9.334, 22.77], [10.116, 6.315, 15.292], [5.68, 9.426, 18.461], [1.724, 2.327, 22.81], [8.794, 9.202, 19.193], [5.815, 7.585, 22.382], [3.44, 2.402, 19.146], [8.453, 5.803, 19.181], [4.76, 7.672, 18.646], [7.233, 5.678, 16.626], [5.97, 1.076, 15.9], [3.154, 2.33, 21.278], [6.965, 2.337, 22.82], [7.286, 0.587, 21.004], [4.46, 4.024, 18.573], [6.962, 9.337, 22.816], [3.153, 5.833, 21.278], [4.726, 0.682, 18.625], [2.034, 7.581, 20.991], [8.404, 9.336, 21.296], [8.484, 2.23, 15.094], [0.099, 4.366, 14.736], [0.757, 3.521, 17.502], [4.561, 0.584, 20.797], [9.782, 2.328, 22.766], [9.813, 0.574, 20.811], [9.638, 7.386, 18.694], [7.371, 2.263, 16.803], [2.179, 9.564, 15.441], [1.565, 6.046, 15.885], [0.789, 10.895, 17.967], [2.03, 6.322, 17.843], [3.48, 5.903, 11.95], [2.328, 2.368, 13.242], [8.419, 1.231, 13.455], [8.331, 5.467, 14.746], [0.66, 4.48, 11.106], [5.972, 6.491, 15.186], [6.258, 2.335, 11.262], [5.454, 7.65, 13.808], [2.798, 7.569, 15.251], [8.878, 6.982, 16.772], [6.43, 0.753, 13.331], [8.195, 3.175, 12.688], [8.896, 3.792, 14.313]]}, "run_times": ["melt and quench of 2 cells with the learned potential PET-MAD, 64 runs (161 atoms): 2,047 to 5,762 s each on 4 vCPUs (AMD EPYC, Intel Xeon).", "r²SCAN relaxation, 128 runs (161 atoms): 95 to 1,109 s each on 16 vCPUs (AMD EPYC, Intel Xeon).", "HSE06 single point, 4 runs (161 atoms): 437 to 727 s each on 16 vCPUs (AMD EPYC, Intel Xeon)."]}